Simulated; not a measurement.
{"formula": "NaF", "space_group": "Fm-3m", "property": "the gap in a hybrid whose share of exact exchange follows the crystal's screening", "method": {"name": "a dielectric-dependent hybrid, starting from the crystal as relaxed in r²SCAN", "program": "dft", "run_in": "DD-r²SCANH", "in_general": "DD-r²SCANH is r²SCAN with a share 1/ε∞ of exact exchange at every range. Elements beyond Ni bring spin–orbit coupling, except beside some lanthanides. Zero-point motion, narrowing wide gaps by up to 1 eV, is omitted. Allowing for both, over 39 solids (Riemelmoser et al., 2026, Nat. Commun. 17, 8323) its mean error was 0.1 eV for gaps under 4.5 eV and 0.4 above. HSE06 rivals it only below 2 eV. The DFT code gives the permittivity and the levels, and our own scripts find the band edges among them.", "caveats": ["This hybrid has no fitted number, but its authors chose r²SCAN as its base by agreement with measured band gaps, and this crystal may have been among those compared."]}, "notes": ["The DFT code calculated the crystal as relaxed in r²SCAN, with no atom moved, in the dielectric-dependent hybrid DD-r²SCANH, which here is r²SCAN with 55.1% exact exchange at every range.", "That share is the inverse of the electronic permittivity, which by perturbation theory in r²SCAN is 1.82."], "values": {"band_gap_by_DD-r²SCANH_in_eV": 13.16, "excess_of_the_least_direct_gap_over_the_band_gap_by_DD-r²SCANH_in_eV": 0, "electronic_permittivity_by_r²SCAN": 1.82}, "structure": {"cell": {"a": 4.594}, "sites": [["Na", "4a", 0, 0, 0], ["F", "4b", 0.5, 0.5, 0.5]], "relaxed_in": "r²SCAN", "starting_structure": "a measured one from the Crystallography Open Database"}, "notes_on_the_results": {"notes": ["Band gap in DD-r²SCANH, without spin–orbit coupling: 13.16 eV, direct, at Γ.", "DD-r²SCANH tends to overestimate gaps over 10 eV. In four solids to which it gives 13 to 23 eV, it lies 0.2 to 1.7 eV above the measured gaps, or 0.2 to 1.5 with zero-point motion allowed for (Riemelmoser et al., 2026, Nat. Commun. 17, 8323)."]}, "run_times": {"this_calculation": ["r²SCAN DFPT permittivity and Born charges with their ground state (2 atoms, 7×7×7 k-mesh): 5 s on 4 vCPUs (Intel Xeon).", "r²SCAN-based global hybrid single point (2 atoms, 6×6×6 k-mesh): 2 s on 16 vCPUs (Intel Xeon).", "Together these used 52 vCPU-seconds."]}}